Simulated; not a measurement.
{"property": "how strain changes a hop's barrier", "host": "zinc-blende ZnSe", "formula": "ZnSe", "defect": "an interstitial Br", "symbol": "Br_i", "method": "Plane-wave PAW DFT, in a supercell of 256 sites with one k-point away from Γ, Gaussian smearing of 0.01 eV and no symmetry, at 0 K and without vibrations, dispersion or spin–orbit coupling. The starts are the lowest form and the highest saddle of the lowest path for long-range travel that a search with elastic bands had found in r²SCAN, without strain and with an older build. r²SCAN relaxed the atoms to 0.005 eV/Å without strain, and to 0.01 at each strain of the series. The saddle, to twice those forces, came from a minimum-mode search that tested its curvature and order once but not its ends, and was mostly followed by relaxations across that mode and our own Newton steps along it. HSE06 and PBEsol each moved the atoms again, without strain. Each method has its own lattice and elastic constants, and its cutoff's middle is 450 eV in r²SCAN, 390 eV in HSE06 and 390 eV in PBEsol. Each relaxed cell was searched for lower electronic states. A strained one starts from the unstrained structure and magnetic order, so another form may come lower under strain. Dipoles come from the stress less the perfect supercell's, averaged over the defect's own symmetry. Charged formation energies have Kumagai and Oba's correction, with r²SCAN's static permittivity and its slope in the strain. Their dipoles take the band edge's own slope, in place of the program's estimated offset. A barrier is a plain difference of energies.", "known_error": "This kind missed its check against measurements. The main methods missed five measured migration volumes, all small, by 93% of their mean size on average. Only one was in a host with a gap, germanium, where r²SCAN has the right sign but over twice the size. No saddle's anisotropy was checked. A migration volume can depend on the supercell's size, mostly in oxides and Ge. In r²SCAN a larger supercell changed 13 of 77 migration volumes by over 10% and 0.5 Å³, with a median of 19% among those. Ten of them were among the 32 in oxides, and two among the five in Ge.", "definitions": "Strain and stress are positive in tension. The conventional cell's a lies along x and its b in the plane of x and y, and tensors are listed as xx, yy, zz, yz, xz and xy. The elastic dipole is minus the formation energy's slope in the strain, with the atoms' chemical potentials fixed. The relaxation volume is that energy's slope in the pressure, where 1 Å³ is 6.24 meV/GPa. It's the crystal's change of volume at a fixed number of sites. An atom's listed neighbours are only its nearest, and may leave out bonds that are over about a tenth longer. A charged defect's values depend on where its electrons go, and have the Fermi level tied to the valence band's top unless they name the conduction band. Where a strain splits either edge, dipoles and slopes take its mean. The barrier is the saddle's energy over the lowest form's, which needn't lie beside it, and leaves out the defect's formation. The migration dipole is the saddle's less the mean over the lowest form's orientations, and a positive migration volume means that pressure raises the barrier. Under biaxial strain the crystal is a film on the named plane with a free face, and under uniaxial stress a bar along the named direction with free sides, both by linear elasticity. Planes or directions that are alike in r²SCAN are listed apart where another method tells them apart. They may be alike only by chance. Otherwise that method's state has less symmetry, or a slight distortion was averaged away in r²SCAN, and then which of them is singled out is arbitrary. Slopes are for the printed orientation under each equivalent plane or direction. The series takes at each sign the one that lowers the energy most, as if the defect could turn, and does so for the form and the saddle separately, so it gives the easiest copy of this hop, which needn't be enough for long-range travel. The barrier's slopes hold only while a strain splits the lowest form's orientations by less than kT.", "notes": ["Another form lay within 0.15 eV of the lowest, and could fall below it under strain.", "This charge needn't be the stable one at a given Fermi level."], "host_crystal": {"space_group": "F-43m", "a_b_c_Å": {"r²SCAN": [5.667, 5.667, 5.667], "HSE06": [5.701, 5.701, 5.701], "PBEsol": [5.634, 5.634, 5.634]}, "volume_per_atom_Å3": {"r²SCAN": 22.74, "HSE06": 23.16, "PBEsol": 22.35}, "bulk_modulus_GPa": {"r²SCAN": 65, "HSE06": 62, "PBEsol": 65}, "elastic_constants_in_r²SCAN_GPa": {"C11": 90, "C12": 53, "C44": 41}, "band_gap_eV": {"r²SCAN": 1.88, "HSE06": 2.34, "PBEsol": 1.24}, "gap_under_pressure_meV_per_GPa": {"r²SCAN": 65.6, "HSE06": 72.1, "PBEsol": 60.9}}, "lowest_form": {"charge": 1, "net_spin_μB": 0, "structure_in_r²SCAN": {"point_group_within_0.04_Å": "m", "in_words": "One Br has 3 Zn at 2.54 to 2.66 Å and 1 Se at 2.83 Å, and lies 0.68 Å from a site of Se, which in the perfect crystal has 4 neighbours at a mean 2.45 Å. One Zn has 3 Se at 2.31 to 2.34 Å, and lies 0.75 Å from a site of Zn, which in the perfect crystal has 4 neighbours at a mean 2.45 Å. One Se lies between the sites, with 1 Zn at 2.31 Å and 1 Se at 2.38 Å. The host's other largest moves are Se by 0.66 Å and Zn by 0.43 Å.", "nearest_atoms_Å": ["Br -0.82 -1.30 1.30", "Zn 1.56 0.59 -0.59", "Se -0.74 0.70 -0.70", "Se 2.49 2.08 0.96", "Se 2.49 -0.96 -2.08", "Se -0.95 2.38 -2.38", "Zn 1.03 -2.53 2.53", "Zn -2.20 -2.37 -0.70", "Zn -2.20 0.70 2.37"]}, "Bader_charges_and_volumes_in_r²SCAN": "Br -0.56 e and 30.4 Å³; Zn +0.79 e and 16.6 Å³; Se -0.40 e and 27.3 Å³; the perfect host's Se -0.84 e and 30.9 Å³; the perfect host's Zn +0.84 e and 14.6 Å³", "elastic_dipole_eV": {"r²SCAN": [18.8, 13.7, 13.7, -3.1, 1.7, -1.7], "HSE06": [17.9, 13.0, 13.0, -2.8, 1.6, -1.6], "PBEsol": [17.8, 12.8, 12.8, -2.5, 1.5, -1.5]}, "relaxation_volume_Å3": {"r²SCAN": 37.8, "HSE06": 37.7, "PBEsol": 35.5}, "relaxation_volume_with_the_Fermi_level_at_the_conduction_band_Å3": {"r²SCAN": 48.3, "HSE06": 49.3, "PBEsol": 45.3}}, "saddle": {"charge": 1, "net_spin_μB": 0, "structure_in_r²SCAN": {"point_group_within_0.04_Å": "m", "in_words": "One Br lies between the sites, with 1 Se at 2.30 Å and 2 Zn at 2.61 Å. One Se has 1 Br at 2.30 Å and 2 Zn at 2.44 to 2.46 Å, and lies 1.06 Å from a site of Se, which in the perfect crystal has 4 neighbours at a mean 2.45 Å. The host's other largest moves are Zn by 0.68 Å, Zn by 0.68 Å, Zn by 0.50 Å and Zn by 0.47 Å.", "nearest_atoms_Å": ["Se -0.13 0.13 1.14", "Br 0.13 -0.13 -1.14", "Zn -1.78 1.78 1.80", "Zn 1.54 -1.54 1.85", "Zn -1.85 -1.70 -1.79", "Zn 1.70 1.85 -1.79"]}, "Bader_charges_and_volumes_in_r²SCAN": "Br -0.28 e and 27.0 Å³; Se -0.29 e and 28.2 Å³", "elastic_dipole_eV": {"r²SCAN": [13.2, 13.2, 17.7, 0.4, -0.4, 0.0], "HSE06": [12.7, 12.7, 16.9, 0.3, -0.3, 0.1], "PBEsol": [12.5, 12.5, 16.6, 0.4, -0.4, -0.3]}, "relaxation_volume_Å3": {"r²SCAN": 36.0, "HSE06": 36.4, "PBEsol": 34.0}, "relaxation_volume_with_the_Fermi_level_at_the_conduction_band_Å3": {"r²SCAN": 46.6, "HSE06": 47.9, "PBEsol": 43.8}}, "hop": {"largest_moves_between_its_ends": "Se by (1.0, 1.1, 0.0) Å and Br by (-0.9, -0.9, 0.0) Å", "barrier_eV": {"r²SCAN": 0.64, "HSE06": 0.67, "PBEsol": 0.6}, "migration_dipole_eV": {"r²SCAN": [-2.2, -2.2, 2.3, 0.4, -0.4, 0.0], "HSE06": [-1.9, -1.9, 2.2, 0.3, -0.3, 0.1], "PBEsol": [-2.0, -2.0, 2.1, 0.4, -0.4, -0.3]}, "migration_volume_Å3": {"r²SCAN": -1.7, "HSE06": -1.3, "PBEsol": -1.5}, "slopes_of_the_barrier": {"meV_per_%_of_biaxial_strain": {"(0 0 1)": {"r²SCAN": 70, "HSE06": 63, "PBEsol": 65}, "(0 1 0), (1 0 0)": {"r²SCAN": -26, "HSE06": -25, "PBEsol": -25}}, "meV_per_%_of_strain_under_uniaxial_stress": {"[1 1 0]": {"r²SCAN": 36, "HSE06": 31, "PBEsol": 36}, "[1 -1 0]": {"r²SCAN": 35, "HSE06": 33, "PBEsol": 30}, "[1 0 -1], [0 1 1]": {"r²SCAN": -18, "HSE06": -16, "PBEsol": -17}, "[0 1 -1], [1 0 1]": {"r²SCAN": -9, "HSE06": -10, "PBEsol": -9}}}, "classical_rates_with_an_assumed_prefactor_of_1e13_per_s": {"at_400_°C": {"log10_of_hops_per_s": {"r²SCAN": 8.2, "HSE06": 8.0, "PBEsol": 8.5}, "factor_at_1_GPa_of_pressure": {"r²SCAN": 1.2, "HSE06": 1.2, "PBEsol": 1.2}, "range_of_the_methods_in_decades": 0.5}}}, "agreement_of_the_methods": "Each of the defect's volumes and slopes has 3 methods. Of the 11 that aren't close to zero, they agree on every sign, and their range is a median 10% of the largest size.", "series_in_r²SCAN": {"hydrostatic_pressure": {"volume_change_%": [-1.5, 0.0, 1.5], "pressure_GPa": [1.01, 0.0, -0.94], "lowest_form": {"mean_distance_from_Br_to_its_3_nearest_Zn_Å": [2.604, 2.619, 2.634]}, "saddle": {"mean_distance_from_Br_to_its_1_nearest_Se_Å": [2.296, 2.299, 2.302]}, "barrier_eV": [0.632, 0.643, 0.654]}, "biaxial_strain_on_(0 0 1)_unless_another_is_named": {"strain_%": [-2.0, -1.0, 0.0, 1.0, 2.0], "stress_GPa": [-1.73, -0.84, 0.0, 0.78, 1.52], "volume_change_per_unit_strain": 0.83, "lowest_form": {"plane": ["(1 0 0)", "(1 0 0)", null, "(0 0 1)", "(0 0 1)"], "mean_distance_from_Br_to_its_3_nearest_Zn_Å": [2.601, 2.61, 2.619, 2.628, 2.638]}, "saddle": {"plane": ["(0 0 1)", "(0 0 1)", null, "(0 1 0)", "(0 1 0)"], "mean_distance_from_Br_to_its_1_nearest_Se_Å": [2.294, 2.296, 2.299, 2.3, 2.302]}, "barrier_eV": [0.635, 0.643, 0.643, 0.659, 0.682]}, "uniaxial_stress_along_[1 1 0]_unless_another_is_named": {"strain_%": [-1.0, 0.0, 1.0], "stress_GPa": [-0.83, 0.0, 0.8], "volume_change_per_unit_strain": 0.42, "lowest_form": {"direction": ["[0 1 1]", null, "[1 -1 0]"], "mean_distance_from_Br_to_its_3_nearest_Zn_Å": [2.609, 2.619, 2.629]}, "saddle": {"direction": ["[1 1 0]", null, "[1 0 -1]"], "mean_distance_from_Br_to_its_1_nearest_Se_Å": [2.299, 2.299, 2.301]}, "barrier_eV": [0.674, 0.643, 0.664]}}, "run_times": ["r²SCAN relaxation and search for lower states of the perfect supercell, in the DFT code (256 atoms): 343 s on 32 vCPUs (Intel Xeon).", "r²SCAN relaxation and search for lower states, in the DFT code (257 atoms): 752 s on 32 vCPUs (AMD EPYC 9755).", "r²SCAN relaxations and searches for lower states under strain of the perfect supercell, in the DFT code, 8 runs (256 atoms): 743 to 1,732 s each on 32 vCPUs (AMD EPYC 9755, Intel Xeon 6975P-C).", "r²SCAN relaxations and searches for lower states under strain, in the DFT code (257 atoms): 4,836 s on 32 vCPUs (AMD EPYC 9755).", "r²SCAN saddle search and search for lower states, in the DFT code (257 atoms): 2,836 s on 32 vCPUs (AMD EPYC 9755).", "r²SCAN saddle searches and searches for lower states under strain, in the DFT code (257 atoms): 4,888 s on 32 vCPUs (AMD EPYC 9755).", "HSE06 relaxation and search for lower states of the perfect supercell, in the DFT code (256 atoms): 89 s on one H100.", "HSE06 relaxation and search for lower states, in the DFT code (257 atoms): 112 s on one H100.", "HSE06 saddle search and search for lower states, in the DFT code (257 atoms): 104 s on one H100.", "PBEsol relaxation and search for lower states of the perfect supercell, in the DFT code (256 atoms): 365 s on 32 vCPUs (AMD EPYC 9755).", "PBEsol relaxation and search for lower states, in the DFT code (257 atoms): 497 s on 32 vCPUs (AMD EPYC 9755).", "PBEsol saddle search and search for lower states, in the DFT code (257 atoms): 430 s on 32 vCPUs (AMD EPYC 9755)."]}